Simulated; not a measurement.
{"formula": "Cu9Se8", "space_group": "P1", "property": "orbital make-up of the electronic states", "method": {"name": "r²SCAN, with Löwdin's projections of the states", "program": "our DFT code", "known_error": "In our tests on 61 crystals, our DFT code and VASP agreed within 0.05 eV on a centre and 1 point on a share nine times in ten, but another choice of orbitals often changes a share by 10 to 60% of itself, and typically moves a centre by 0.1 eV, or by 0.3 for an early metal's d and 0.7 for a metal's p."}, "notes": ["Our DFT code projects the states on free atoms' orbitals, made orthogonal by Löwdin's method, and our own script averages over energy, so counts and shares are approximate.", "A shell's centre is the mean energy of the middle 80% of its filled states, over all its element's atoms, and its marks are the means around their 10% and 90% points. Its count includes its share of the bonds, so a formally empty shell has one too.", "Energies are from the Fermi level, and states are counted down to −12 eV, or −17 for Se 4p. A shell may have gaps between its marks, so its centre is a mean and needn't be a level. Weight in a distant band can pull a mark far out, and the centre too.", "Densities of states are of both spins, and are converged to about 5%, except beside narrow peaks and in dips. Those at the Fermi level are averaged over about 0.1 eV, so beside a steep edge they take in its tail.", "The rest of the states lies in shells that aren't named, such as most elements' outer s, or in no orbital, as between the atoms. Most metals' empty p shells aren't projected on, so their neighbours' counts and shares take in part of that weight.", "These states are calculated without spin–orbit coupling, which would split Se 4p."], "structure": {"cell": {"a": 3.874, "b": 3.884, "c": 25.622, "alpha": 85.76, "beta": 85.59, "gamma": 59.78}, "sites": [["Cu", "1a", 0, 0, 0], ["Cu", "1a", -0.0638, 0.9359, 0.2009], ["Cu", "1a", 0.1228, 0.1229, 0.6358], ["Cu", "1a", 0.2443, 0.2486, 0.265], ["Cu", "1a", 0.3121, 0.3093, 0.0754], ["Cu", "1a", 0.3742, 0.3731, 0.8799], ["Cu", "1a", 0.4964, 0.4988, 0.5135], ["Cu", "1a", 0.7484, 0.7478, 0.7576], ["Cu", "1a", 0.8695, 0.8734, 0.3921], ["Se", "1a", 0.0327, 0.0304, 0.9089], ["Se", "1a", 0.1546, 0.1558, 0.5434], ["Se", "1a", 0.2793, 0.2797, 0.168], ["Se", "1a", 0.4066, 0.405, 0.7871], ["Se", "1a", 0.5279, 0.5309, 0.4208], ["Se", "1a", 0.6558, 0.6542, 0.0389], ["Se", "1a", 0.7811, 0.78, 0.6652], ["Se", "1a", 0.9013, 0.9048, 0.298]], "relaxed_in": "r²SCAN", "starting_structure": "a calculated one from the Materials Project"}, "values": {"filled_shells": {"Cu 3d": {"electrons_per_atom": 9.6, "centre_eV": -2.57, "lower_mark_eV": -4.1, "upper_mark_eV": -1.2}, "Se 4p": {"electrons_per_atom": 4.8, "centre_eV": -3.37, "lower_mark_eV": -5.4, "upper_mark_eV": -0.5}}, "states_at_the_fermi_level_per_eV_per_atom": 0.75, "mean_states_per_eV_per_atom_in_ranges_from_the_fermi_level": {"−1.5 to 0 eV": 0.92, "−0.3 to 0 eV": 0.78, "0 to 0.3 eV": 0.65, "0 to 1.5 eV": 0.27}, "shares_at_the_fermi_level_percent": {"Se 4p": 59, "Cu 3d": 37, "the rest": 5}, "states_at_the_fermi_level_per_eV_per_atom_of_its_element": {"Cu 3d": 0.52, "Se 4p": 0.93}}, "ground_state": {"method": "r²SCAN", "program": "our DFT code", "energy_above_hull_meV_per_atom": 20, "magnetic_order": "none"}, "notes_on_the_results": {"notes": ["Within 1.5 eV of the Fermi level the density of states, per eV and atom and averaged over about 0.1 eV, is highest (1.04) at −1.20 eV. Within 1.5 eV of the Fermi level it is lowest (0.000) at the upper end of that range.", "The remaining notes are on the crystal's structure and ground state.", "The crystal's structure is within 0.1 Å of space group R3m."]}, "run_times": {"this_property": ["Our DFT code, r²SCAN single point with density of states (17 atoms, 363 k-points, 1,200-point k-mesh for the density of states): 15 min on 16 vCPUs (Intel Xeon)."]}}